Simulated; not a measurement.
{"formula": "La3Sc2", "space_group": "R-3m", "property": "magnetic ground state among collinear orders", "method": {"name": "r²SCAN", "program": "dft", "known_error": "On metals with no moment on V to Ni or in an f shell in our tests, it told rightly whether a magnet has a net moment or is an antiferromagnet in 4 of 7, gave moments to 7 of 18 that have no magnetic order, and made weak magnets' moments several times too large. Its competing phases and elements may have used any of our builds. Put on one zero, their energies agreed within 0.13 meV per atom in nine of ten, but about one magnetic run in fifty ended in another state."}, "notes": ["The moments are spins alone, and a site's is that within a sphere whose radius is about 0.4 of its atom's shortest bond."], "caution": "Some of these results are doubtful; see the notes after them.", "values": {"magnetic_order": "antiferromagnetic", "kind_of_order_is_decided_in_this_method": true, "net_moment_μB_per_formula_unit": 0.0, "list_of_orders": [{"order": "the ground state's order (spins opposed in 2/3 of the Sc–Sc pairs at 3.58 Å and 1/3 at 5.95 Å)", "energy_meV_per_magnetic_atom": -10.2}, {"order": "spins opposed in 2/3 of the Sc–Sc pairs at 3.58 Å and 2/3 at 5.95 Å (0.2 μB on Sc)", "energy_meV_per_magnetic_atom": -2.9}, {"order": "parallel spins (0.3 μB on Sc)", "energy_meV_per_magnetic_atom": 0}, {"order": "no moments", "energy_meV_per_magnetic_atom": 4.1}]}, "structure": {"cell": {"a": 3.595, "c": 42.784}, "sites": [["La", "3a", 0, 0, 0], ["La", "6c", 0, 0, 0.2039], ["Sc", "6c", 0, 0, 0.398]], "relaxed_in": "r²SCAN", "starting_structure": "a calculated one from the Alexandria database"}, "ground_state": {"method": "r²SCAN", "program": "dft", "energy_above_hull_meV_per_atom": 87}, "notes_on_the_results": {"notes": ["By their coarse meshes of k-points, the list's energies can be several meV off.", "Spins are opposed in 2/3 of the Sc–Sc pairs at 3.60 Å. The spins form (012) layers 1.3 to 1.8 Å apart, two up and two down. DFT often gives a metal weak moments that the real one lacks, so this one's may not be real.", "This is the lowest state found from nine collinear starts. The list's distances and energies, per Sc, are from rougher runs with fewer k-points, on the structure relaxed from parallel spins. With the two compared states relaxed and with the full k-points, this state lies 9.8 meV per Sc below parallel spins."]}}